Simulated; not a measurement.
{"formula": "Ru2ZrSi", "space_group": "Fm-3m", "property": "infrared spectrum", "method": {"name": "r²SCAN, from the harmonic vibrations at Γ and the Born charges", "program": "dft", "known_error": "In our tests of r²SCAN on 200 measured infrared and Raman lines of 41 crystals, half of the frequencies were within 1.6% and nine in ten within 7%, soft ones worst, but no intensity was compared with a measurement."}, "notes": ["By symmetry, the optical modes are T2g, seen in Raman spectra alone; and 2T1u, seen in infrared spectra alone.", "Only a few kinds of bond are examined in naming a mode's motion, so it may also stretch others.", "The lines are at their harmonic, transverse frequencies. Stability away from Γ wasn't calculated. Intensities are areas, averaged over directions and for a mole of the formula as it's written. A relative one has the largest as 100, and is null where symmetry forbids the line. Only the main shares of the kinetic energy are given.", "The remaining notes are on the crystal's structure and ground state.", "In an intermetallic compound, boride, carbide or silicide of a transition metal, the gap in r²SCAN can be too wide as well as too narrow."], "structure": {"cell": {"a": 6.176}, "sites": [["Ru", "8c", 0.25, 0.25, 0.25], ["Zr", "4a", 0, 0, 0], ["Si", "4b", 0.5, 0.5, 0.5]], "relaxed_in": "r²SCAN", "starting_structure": "a calculated one from the Materials Project"}, "values": {"infrared_active_lines": 2, "strongest_line_cm-1": 217, "its_intensity_km_per_mol": 4879, "total_intensity_km_per_mol": 4886, "highest_polar_longitudinal_frequency_cm-1": 313, "lines": [{"frequency_cm-1": 217, "symmetry": "T1u", "relative_intensity": 100, "raman_active": false, "kinetic_energy": "Si 39%, Ru 34%, Zr 27%", "motion": "stretches Ru–Si"}, {"frequency_cm-1": 238, "symmetry": "T2g", "relative_intensity": null, "raman_active": true, "kinetic_energy": "Ru 100%"}, {"frequency_cm-1": 261, "symmetry": "T1u", "relative_intensity": 0, "raman_active": false, "kinetic_energy": "Si 52%, Zr 45%"}]}, "ground_state": {"method": "r²SCAN", "program": "dft", "energy_above_hull_meV_per_atom": 0, "magnetic_order": "none"}, "notes_on_the_results": {"notes": ["The Born charges, as means over directions and each element's atoms, are −5.28 for Ru, 6.09 for Zr and 4.47 for Si. A flat surface's strongest phonon polariton, at which the permittivity is −1, lies at 310 cm⁻¹."]}, "run_times": {"this_property": ["r²SCAN DFPT Γ-point phonons, permittivity and Born charges with their ground state (4 atoms, 9×9×9 k-mesh, 14×14×14 k-mesh for the density and further k-points of its own for the field's response): 43 s on 4 vCPUs (AMD EPYC)."]}}